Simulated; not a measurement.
{"formula": "RbAgCo2Cl6", "space_group": "C2/c", "property": "altermagnetism and spin splitting", "method": {"name": "r²SCAN+U+rVV10 (U = 2.3 eV on Co)", "program": "dft", "known_error": "Its classing of a given order agreed with a second analysis for all 137 antiferromagnets in our tests, so it is as sure as the calculated order and structure."}, "notes": ["These values belong to the calculated collinear order, which may well not be the real one, and another order would have others.", "The remaining notes are on the crystal's structure and ground state.", "In our tests on five chlorides and bromides, the gap in r²SCAN with a U was up to 1.5 eV too narrow.", "r²SCAN+U+rVV10 can choose the wrong magnetic order, or give one to a crystal that really has none."], "caution": "Some of these results are doubtful; see the notes after them.", "values": {"is_altermagnet": false, "largest_spin_moment_within_a_sphere_μB": 2.56, "best_other_order_less_best_altermagnet_meV_per_magnetic_atom": -0.2}, "structure": {"cell": {"a": 13.158, "b": 11.688, "c": 7.007, "beta": 106.49}, "sites": [["Rb", "4e", 0, 0.1927, 0.25], ["Ag", "4e", 0, 0.6075, 0.25], ["Co", "8f", 0.2146, 0.0916, 0.7657], ["Cl", "8f", 0.1087, 0.4214, 0.1375], ["Cl", "8f", 0.1348, 0.0324, 0.0051], ["Cl", "8f", 0.1599, 0.271, 0.6783]], "relaxed_in": "r²SCAN+U+rVV10 (U = 2.3 eV on Co)", "starting_structure": "a calculated one from the Alexandria database"}, "ground_state": {"method": "r²SCAN+U+rVV10", "program": "dft", "energy_above_hull_meV_per_atom": 44, "magnetic_order": "antiferromagnetic"}, "notes_on_the_results": {"notes": ["In the calculated order, spins are opposed in all of the Co–Co pairs at 4.11 Å and in all at 4.86 Å. The real crystal's pattern can be another.", "It isn't an altermagnet, since an inversion takes one spin's atoms to the other's, which makes the two spins' bands the same at every k-point. Of the orders that were searched, the best altermagnet lies within 0.5 meV per Co of it, which is too close to rank. That compares the best order of each sort on the structure and k-points of the search's rougher runs, and so leaves out what each gains by relaxing."]}}